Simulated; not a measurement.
{"material": "amorphous SiO₂/largely crystalline HfO₂ with an oxide layer of 75% Mg and 25% Ge", "family": "dipole layers between amorphous silica and largely crystalline hafnia", "design": {"dopant": "Ge", "codopant": "Mg", "share": 75}, "added_cations_1e14_per_cm2": {"Ge": 1.81, "Mg": 5.44}, "method": "Learned potentials made this structure. NEP89 quenched the two films, and PET-MAD relaxed them, and then, with every mass set to 25 u, melted the middle of the stack at 5000 K, held it at 3200 K for 4.5 ps, cooled it to 1400 K in 9 ps and then to 100 K, and relaxed it. r²SCAN at 500 eV (PAW, Γ point, dipole correction) then relaxed it for up to 12 steps, towards 0.12 eV/Å. Atoms tagged 0 stayed where the potentials put them, and those tagged 2 moved as one body. The undoped stacks' and crystalline oxides' values were calculated beforehand in the DFT code, with the same PAW files. A threshold shift is the vacuum step of a blank, which is the same stack with a layer of HfO₂, less this stack's.", "check_against_measurements": "This method missed its check: for six elements, differences between mean shifts were 0.32 V off, where 0.25 was allowed and predicting no change gives 0.44. That supports a large change's direction, and not its size. The other quantities are unchecked. No measured shift was compared for Ge.", "limits": "There is no silicon channel, gate metal or fixed charge, and the layer was put at the interface by hand. The potentials have no explicit long-range electrostatics. PET-MAD's energies favour large dipoles more than r²SCAN's do, so it probably exaggerates differences between layers. The slab's free faces can set its gap. The melt's height is fixed by an assumed volume for each oxide, which the added thickness mostly repeats.", "note": "This is one small glass. Its step scatters from glass to glass by 0.6 to 1.2 V, depending on the layer, so only the mean of many is a prediction. A state's shares are as the DFT code divides it among the atoms, and another division would give other shares.", "zero_of_the_shifts": "The blank only adds HfO₂ to HfO₂, which should shift nothing, yet its vacuum step lies 0.26 ± 0.05 V from that of the stack with no layer, for an unknown cause. So the zero of these shifts is unsure by about that much, and those from the blank were mostly more negative than the measured ones.", "threshold_shift_of_all_cells_V": {"mean": -0.305, "standard_error": 0.086, "cells": 127, "mean_from_the_stack_with_no_layer": -0.042}, "r2SCAN": {"vacuum_step_hafnia_less_silica_eV": -0.212, "slab_gap_eV": 3.742, "highest_filled_state_shares": {"O": 0.95, "Si": 0.0, "Hf": 0.05, "Mg": 0.0, "Ge": 0.0}, "lowest_empty_state_shares": {"O": 0.62, "Si": 0.15, "Hf": 0.09, "Mg": 0.07, "Ge": 0.07}, "threshold_shift_V": -1.643, "largest_force_left_eV_per_angstrom": 0.141, "dopants": {"Ge": {"effective_coordination_number": 4.17, "oxygen_bond_angstrom": 1.788, "share_of_its_oxygens_on_Si": 0.56, "share_of_its_oxygens_on_Hf": 0.56}, "Mg": {"effective_coordination_number": 4.14, "oxygen_bond_angstrom": 2.002, "share_of_its_oxygens_on_Si": 0.48, "share_of_its_oxygens_on_Hf": 0.7}}, "Si_O_Si_bridges": 40, "oxygens_on_one_Si": 16, "O_O_bonds": 0}, "structure_from_the_learned_potentials": {"cell_angstrom": [10.5, 10.5, 28.0], "elements": "O O O O O O O O O O Si O O Si O Si O Si Si Si O O Si O Si Si O O O O O O O O O Si Si Si Si O O O O Si Si Si Si O O O O O O Si O Si Si Si O Si Si O O O Si O O O O O O O Hf O O Hf O O O Hf Hf O Hf O Hf Hf Hf Hf O Hf O O Hf O O O Hf Hf Hf O O O O O O O O O O O O Hf Hf O Hf Hf O O O Hf O O Hf O O O O O Hf O O O O O O Hf O O Hf O O O O Hf Mg O O O Mg Ge O O Mg O Ge O Mg Mg Mg O O O", "tags": "000000101001100110010111001110000001011111110011010100101011101010111111111211222211112211212122112222211112221211221211111121212122122122112222111111111111111111", "positions_angstrom": [[5.554, 1.892, 6.125], [6.562, 4.452, 5.617], [10.26, 9.547, 7.562], [0.335, 1.472, 8.681], [4.855, 10.169, 7.49], [3.696, 0.195, 5.149], [0.847, 4.658, 9.926], [0.95, 10.071, 5.236], [5.315, 7.862, 13.598], [6.982, 8.707, 7.59], [5.445, 3.518, 6.419], [2.719, 8.516, 12.609], [4.327, 1.212, 11.49], [2.313, 3.588, 6.053], [0.058, 5.784, 7.828], [4.64, 6.529, 9.725], [1.854, 5.746, 11.948], [0.138, 5.9, 6.214], [1.889, 1.726, 8.285], [3.966, 7.472, 12.758], [4.656, 7.613, 8.395], [1.131, 7.297, 9.711], [1.811, 5.692, 13.57], [7.907, 3.422, 9.489], [2.177, 0.62, 5.609], [10.296, 10.442, 8.891], [7.354, 7.713, 11.566], [10.425, 3.75, 17.118], [9.462, 1.653, 11.284], [8.821, 9.131, 5.532], [3.919, 3.954, 5.961], [5.776, 3.847, 8.009], [0.394, 7.495, 5.864], [2.238, 0.575, 7.217], [6.264, 9.827, 5.349], [5.661, 0.353, 11.021], [7.304, 8.705, 5.977], [2.938, 1.903, 11.052], [0.176, 6.082, 9.375], [9.877, 7.718, 12.129], [8.712, 0.546, 9.136], [6.066, 5.703, 9.793], [4.442, 7.167, 11.222], [2.275, 4.856, 10.633], [7.601, 5.665, 6.059], [6.919, 4.729, 8.813], [0.154, 0.599, 11.678], [3.396, 6.249, 13.799], [7.612, 5.646, 7.682], [3.391, 5.497, 9.631], [9.173, 5.46, 5.613], [5.866, 9.764, 15.896], [2.057, 3.175, 7.6], [10.387, 9.056, 6.02], [0.347, 9.988, 10.377], [5.102, 0.3, 6.005], [8.08, 5.304, 13.817], [5.566, 8.991, 8.355], [1.64, 1.298, 11.828], [2.732, 0.423, 16.447], [8.262, 1.853, 10.071], [7.103, 7.134, 5.522], [6.53, 4.681, 13.83], [1.957, 2.213, 5.187], [8.723, 6.786, 11.474], [1.336, 4.87, 5.703], [5.604, 9.7, 9.86], [10.472, 6.5, 16.976], [2.93, 3.498, 11.252], [9.155, 6.34, 9.977], [2.884, 1.527, 9.501], [6.829, 1.414, 10.72], [5.074, 2.95, 17.48], [5.247, 9.596, 18.705], [8.625, 6.996, 19.203], [1.504, 7.281, 21.319], [4.884, 2.904, 15.144], [6.696, 1.573, 17.134], [8.504, 5.916, 22.795], [10.254, 4.616, 22.424], [5.006, 2.032, 21.322], [5.006, 5.913, 22.791], [10.341, 5.51, 18.757], [8.552, 1.845, 19.111], [1.724, 2.884, 17.633], [7.793, 10.491, 15.824], [6.752, 9.865, 22.421], [6.757, 4.62, 22.422], [5.22, 4.598, 18.641], [6.591, 0.446, 18.851], [6.752, 8.392, 21.029], [1.566, 6.959, 19.068], [1.503, 2.03, 21.323], [1.618, 4.449, 18.96], [1.503, 8.721, 22.844], [8.502, 0.663, 22.798], [5.004, 8.362, 17.279], [10.167, 0.494, 18.382], [10.252, 9.867, 22.422], [3.255, 3.142, 21.037], [10.254, 3.142, 21.035], [8.501, 8.722, 22.841], [5.007, 3.472, 22.848], [3.038, 9.462, 17.073], [9.252, 1.281, 16.614], [4.958, 7.03, 19.156], [3.313, 4.186, 17.061], [5.0, 0.663, 22.794], [10.254, 8.392, 21.032], [3.254, 8.393, 21.032], [1.207, 0.944, 16.734], [8.503, 7.28, 21.316], [3.337, 5.69, 18.691], [0.238, 9.152, 18.166], [5.003, 7.281, 21.317], [3.255, 4.616, 22.424], [3.19, 0.413, 14.877], [1.505, 5.912, 22.792], [3.485, 1.659, 17.201], [6.805, 5.925, 18.737], [8.441, 4.58, 18.63], [1.143, 1.785, 19.141], [9.799, 8.235, 14.213], [1.094, 8.678, 15.222], [8.505, 3.473, 22.848], [8.146, 9.943, 18.059], [10.251, 5.864, 20.836], [0.169, 10.118, 12.976], [8.504, 2.03, 21.323], [5.226, 1.978, 19.205], [1.503, 3.47, 22.851], [3.246, 0.614, 20.837], [7.996, 9.452, 13.821], [3.254, 5.865, 20.837], [10.25, 0.614, 20.838], [1.478, 8.01, 17.119], [5.003, 8.721, 22.845], [6.751, 0.615, 20.837], [8.448, 2.96, 17.396], [3.353, 6.958, 17.064], [1.501, 0.662, 22.796], [6.756, 5.864, 20.834], [6.757, 3.143, 21.034], [3.252, 9.868, 22.422], [5.126, 0.714, 14.524], [6.744, 7.27, 17.258], [9.059, 8.958, 15.92], [8.509, 5.367, 12.246], [1.109, 8.229, 11.324], [6.749, 8.654, 12.922], [5.841, 10.128, 12.473], [7.068, 1.595, 14.491], [1.949, 9.83, 13.868], [8.289, 6.81, 14.356], [6.631, 3.263, 14.861], [6.811, 3.949, 16.549], [8.75, 8.117, 17.624], [10.496, 4.984, 15.494], [3.68, 4.486, 15.099], [1.825, 4.365, 14.499], [0.505, 6.428, 14.134], [8.831, 4.204, 14.759]]}, "structure_after_r2SCAN": {"cell_angstrom": [10.5, 10.5, 28.0], "elements": "O O O O O O O O O O Si O O Si O Si O Si Si Si O O Si O Si Si O O O O O O O O O Si Si Si Si O O O O Si Si Si Si O O O O O O Si O Si Si Si O Si Si O O O Si O O O O O O O Hf O O Hf O O O Hf Hf O Hf O Hf Hf Hf Hf O Hf O O Hf O O O Hf Hf Hf O O O O O O O O O O O O Hf Hf O Hf Hf O O O Hf O O Hf O O O O O Hf O O O O O O Hf O O Hf O O O O Hf Mg O O O Mg Ge O O Mg O Ge O Mg Mg Mg O O O", "tags": "000000101001100110010111001110000001011111110011010100101011101010111111111211222211112211212122112222211112221211221211111121212122122122112222111111111111111111", "positions_angstrom": [[5.554, 1.892, 6.125], [6.562, 4.452, 5.617], [10.26, 9.547, 7.562], [0.335, 1.472, 8.681], [4.855, 10.169, 7.49], [3.696, 0.195, 5.149], [0.93, 4.731, 9.925], [0.95, 10.071, 5.236], [5.491, 7.926, 13.575], [6.982, 8.707, 7.59], [5.445, 3.518, 6.419], [2.916, 8.758, 12.485], [4.392, 1.211, 11.482], [2.313, 3.588, 6.053], [0.058, 5.784, 7.828], [4.706, 6.558, 9.722], [1.975, 5.877, 11.883], [0.138, 5.9, 6.214], [1.889, 1.726, 8.285], [4.138, 7.687, 12.701], [4.656, 7.613, 8.395], [1.292, 7.361, 9.581], [1.904, 5.958, 13.493], [7.918, 3.437, 9.471], [2.177, 0.62, 5.609], [10.296, 10.442, 8.891], [7.533, 7.848, 11.495], [10.695, 4.136, 17.001], [9.512, 1.739, 11.228], [8.821, 9.131, 5.532], [3.919, 3.954, 5.961], [5.776, 3.847, 8.009], [0.394, 7.495, 5.864], [2.238, 0.575, 7.217], [6.264, 9.827, 5.349], [5.733, 0.322, 11.028], [7.304, 8.705, 5.977], [3.038, 1.959, 11.021], [0.292, 6.159, 9.342], [10.088, 7.996, 11.99], [8.723, 0.539, 9.142], [6.118, 5.721, 9.802], [4.54, 7.245, 11.186], [2.364, 4.906, 10.621], [7.601, 5.665, 6.059], [6.919, 4.729, 8.813], [0.221, 0.716, 11.622], [3.472, 6.523, 13.725], [7.612, 5.646, 7.682], [3.48, 5.513, 9.616], [9.173, 5.46, 5.613], [6.101, 10.064, 15.655], [2.057, 3.175, 7.6], [10.387, 9.056, 6.02], [0.424, 10.06, 10.366], [5.102, 0.3, 6.005], [8.269, 5.64, 13.764], [5.566, 8.991, 8.355], [1.718, 1.384, 11.782], [2.978, 0.84, 16.265], [8.281, 1.872, 10.053], [7.103, 7.134, 5.522], [6.808, 4.905, 13.543], [1.957, 2.213, 5.187], [8.943, 7.001, 11.423], [1.336, 4.87, 5.703], [5.632, 9.698, 9.846], [10.763, 6.917, 16.854], [3.023, 3.551, 11.244], [9.298, 6.498, 9.93], [2.925, 1.566, 9.475], [6.862, 1.42, 10.699], [5.318, 3.356, 17.303], [5.608, 10.059, 18.492], [8.937, 7.404, 19.031], [1.82, 7.729, 21.135], [4.877, 3.3, 14.858], [6.918, 1.959, 16.881], [8.82, 6.364, 22.61], [10.57, 5.064, 22.239], [5.323, 2.48, 21.138], [5.323, 6.361, 22.607], [10.586, 5.898, 18.603], [8.845, 2.322, 18.819], [1.995, 3.319, 17.479], [8.003, 10.866, 15.612], [7.068, 10.313, 22.237], [7.073, 5.068, 22.238], [5.529, 5.049, 18.414], [6.926, 0.934, 18.66], [7.069, 8.84, 20.845], [1.865, 7.41, 18.902], [1.819, 2.478, 21.139], [1.893, 4.889, 18.803], [1.819, 9.169, 22.66], [8.818, 1.111, 22.614], [5.278, 8.777, 17.128], [10.417, 0.987, 18.111], [10.568, 10.315, 22.238], [3.571, 3.59, 20.853], [10.57, 3.59, 20.851], [8.817, 9.17, 22.657], [5.324, 3.921, 22.664], [3.282, 9.904, 16.95], [9.462, 1.718, 16.282], [5.237, 7.482, 18.978], [3.582, 4.608, 16.946], [5.317, 1.111, 22.609], [10.57, 8.84, 20.848], [3.57, 8.842, 20.847], [1.452, 1.386, 16.522], [8.82, 7.728, 21.132], [3.628, 6.122, 18.528], [0.459, 9.612, 17.964], [5.319, 7.729, 21.133], [3.571, 5.064, 22.24], [3.417, 0.721, 14.694], [1.821, 6.36, 22.608], [3.736, 2.071, 17.006], [7.085, 6.381, 18.564], [8.649, 5.034, 18.266], [1.437, 2.201, 18.954], [10.037, 8.627, 14.067], [1.325, 9.011, 15.086], [8.821, 3.921, 22.664], [8.429, 10.403, 17.816], [10.568, 6.312, 20.652], [0.269, 10.343, 12.983], [8.82, 2.478, 21.139], [5.533, 2.435, 19.02], [1.82, 3.918, 22.667], [3.563, 1.063, 20.653], [8.206, 9.804, 13.611], [3.57, 6.313, 20.653], [10.566, 1.062, 20.654], [1.76, 8.447, 17.019], [5.32, 9.169, 22.661], [7.067, 1.063, 20.653], [8.674, 3.446, 16.979], [3.634, 7.371, 16.887], [1.817, 1.11, 22.612], [7.072, 6.313, 20.65], [7.073, 3.591, 20.85], [3.569, 10.316, 22.238], [5.34, 0.762, 14.171], [7.026, 7.714, 17.091], [9.247, 9.292, 15.736], [8.924, 5.612, 12.277], [1.36, 8.314, 11.184], [7.033, 8.634, 13.014], [5.948, 10.103, 12.461], [7.12, 1.892, 14.22], [2.161, 10.141, 13.716], [8.196, 7.264, 14.065], [6.575, 3.518, 14.57], [6.904, 4.28, 16.198], [9.078, 8.578, 17.502], [10.767, 5.425, 15.477], [3.807, 4.922, 15.017], [1.932, 4.691, 14.492], [0.627, 6.768, 14.012], [9.051, 4.771, 14.892]]}, "run_times": ["melt and quench of 2 cells with the learned potential PET-MAD, 64 runs (162 atoms): 1,965 to 5,062 s each on 4 vCPUs (AMD EPYC, Intel Xeon).", "r²SCAN relaxation, 128 runs (162 atoms): 95 to 1,274 s each on 16 vCPUs (AMD EPYC, Intel Xeon).", "HSE06 single point, 3 runs (162 atoms): 422 to 584 s each on 16 vCPUs (AMD EPYC)."]}